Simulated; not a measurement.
{"formula": "Bi2Mg4O9", "space_group": "P-3c1", "property": "point defect", "of": {"defect": "interstitial Mg"}, "method": {"name": "r²SCAN supercell at one k-point, searched from several starting structures in PBEsol, corrected for its size, and set against HSE06's band edges", "program": "VASP 6.6.1, with our DFT code for the band edges and the permittivity, and pydefect 0.10.1 for the correction", "known_error": "This sort of defect wasn't checked systematically, but donors' levels deeper than 0.1 eV were 0.4 eV from measured ones on average, and anion vacancies' 0.6 eV; formation energies were 0.5 eV off for Schottky and Frenkel pairs, nearly all in halides, and a like calculation of neutral oxygen vacancies was 0.8 eV off."}, "notes": ["Charges from +2 to 0 were calculated, in a supercell of 120 atoms whose images lie 10.6 Å apart. There, at one mean-value k-point, away from Γ, VASP relaxed six defect structures with PBEsol, and then, with r²SCAN, the best at each charge that the defect held. A relaxation stops, often at its first step in the second functional, once it is predicted to gain under 4 meV more in the first or 8 meV in the second, and that gain is counted. One that runs out of steps may have up to 50 meV left. The size correction (after Kumagai and Oba) uses a static permittivity of 9.8 to 13.7 by axis.", "Only its likeliest places were calculated, so a lower one may have been missed. Only the nearest neighbours are listed, so longer bonds may be left out. In such a compound of Bi, HSE06's gap may be too wide as well as too narrow, and the levels' depths err with it. The edges' error also passes into the formation energies of charged states, and of those with a shallow or localised carrier.", "The remaining notes are on the crystal's structure and ground state.", "The gap in r²SCAN is typically 20 to 30% too narrow, by our tests."], "caution": "Some of these results are doubtful; see the notes after them.", "structure": {"cell": {"a": 5.287, "c": 14.23}, "sites": [["Bi", "4c", 0, 0, 0.1406], ["Mg", "4d", "1/3", "2/3", 0.0166], ["Mg", "4d", "1/3", "2/3", 0.3124], ["O", "6f", 0.2966, 0, 0.25], ["O", "12g", 0.0298, 0.3704, 0.9163]], "relaxed_in": "r²SCAN", "starting_structure": "a calculated one from the Alexandria database"}, "values": {"host_band_gap_eV": 2.85, "stable_charges": [2, 1], "further_charges_may_be_stable": true, "transition_levels": [{"charges": "+2/+1", "above_valence_band_eV": null, "below_conduction_band_eV": null}], "formation_energy_with_fermi_level_at_valence_band_top_eV": {"+2": -2.34, "+1": null}, "formation_energy_with_fermi_level_in_mid_gap_eV": 0.51, "growth_for_these_energies": {"chemical_potentials_from_elements_at_0_K_eV": {"Mg": -5.83}, "in_equilibrium_with": ["solid MgO from the Materials Project", "solid Bi₄O₇ from the Materials Project"]}}, "ground_state": {"method": "r²SCAN", "program": "our DFT code", "energy_above_hull_meV_per_atom": 0, "magnetic_order": "none"}, "notes_on_the_results": {"notes": ["Aligned by the mean electrostatic potential, HSE06's valence-band top lies 0.82 eV below r²SCAN's, and its conduction-band bottom 0.22 eV above r²SCAN's, whose gap is 1.81 eV with the supercell's settings. These values leave out spin–orbit coupling, which widens the ground state's gap by 0.04 eV. Unless it is said below, a deep level stays put while those edges move, so its depth changes by that edge's shift.", "The level (+2/+1) isn't settled: at a charge of +1, the search for a trapped electron found only one that has at most a quarter of its orbital on any one atom, and whose depth this method can't give. Such a carrier can still be a small polaron that one atom shares with its neighbours. By r²SCAN or r²SCAN+rVV10, with the self-interaction taken out, most that we examined had over two thirds of their orbital on seven atoms. It isn't known whether the defect can turn negative.", "At a charge of +2, it has 6 O at 2.06 Å and 1 Mg at 2.46 Å.", "By these energies the crystal can't form from O₂ at 1000 K and 1 bar (−1.10 eV for O), so the growth that needs the least of that gas is taken, whether or not it is the best. From its element at 0 K, whatever else that would form, it costs 5.83 eV less.", "These further numbers aren't settled. A state at a charge of +1 isn't counted, since a carrier might trap itself more deeply. If it is counted, then by r²SCAN's own states, at +2 and +1, (+2/+1) lies 0.22 eV below the conduction-band bottom. A carrier in a wide orbital is counted from its band edge there, and moves with it from r²SCAN to HSE06. The energy of an electron in a wide orbital depends on the cell. At its one k-point, the perfect crystal's lowest empty level lies 0.39 eV above the conduction-band bottom. At a charge of +1 the search for a trapped electron found one that is bound by 0.88 eV, but only 21% of it lies on its leading atom. The distortion that traps the electron costs 0.86 eV, so that its light would peak at 1.11 eV.", "Whether a charge more negative than +1 is stable isn't known, since that turns on an energy that this method can't give.", "These numbers aren't settled, and are only for information. With the Fermi level at the valence-band top, the formation energy came out at 0.36 eV or less at a charge of +1 and 3.17 eV or less at 0. A bound isn't a run's energy, but that of the next charge with a weakly bound carrier added.", "With the Fermi level less than 1.17 eV above the valence-band top its energy is below zero, so it would form until it had pushed the Fermi level back."]}, "run_times": {"this_property": ["Our DFT code, HSE06 single point with band energies (30 atoms, 36 k-points, bands at 1 k-point): 78 s on 16 vCPUs (AMD EPYC).", "Our DFT code, r²SCAN single point with band energies (30 atoms, 72 k-points, bands at 4 k-points): 20 s on 4 vCPUs (AMD EPYC).", "Our DFT code, r²SCAN DFPT Γ-point phonons, permittivity and Born charges with their ground state (30 atoms, 50 k-points, further k-points of its own for the field's response): 2.0 min on 16 vCPUs (AMD EPYC).", "pydefect, finite-size charge corrections, 10 runs: 2 to 5 s each on 4 vCPUs (AMD EPYC), summing to 31 s.", "Its runs, timed or not, include those on the perfect crystal, and any on an element, but not those behind its hull of competing phases."]}}